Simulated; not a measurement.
{"formula": "Ti4SiBi2", "space_group": "I4/mcm", "property": "magnetic moments under pressure", "method": {"name": "r²SCAN, from cells of slightly less and more volume with the shape and atoms relaxed, at 0 K", "program": "dft", "known_error": "In our tests of r²SCAN on three strongly magnetic metals, the net moment's fall with pressure was within 12% of the measured one in two of them, but three times too small in YFe₂, and in 29 crystals whose d ln m/d ln V was 1 or more, another meta-GGA found no magnetic order in half, and typically differed by a factor of two in the rest."}, "notes": ["The values leave out spin–orbit coupling."], "caution": "Some of these results are doubtful; see the notes after them.", "structure": {"cell": {"a": 10.535, "c": 4.922}, "sites": [["Ti", "16k", 0.083, 0.1986, 0], ["Si", "4a", 0, 0, 0.25], ["Bi", "8h", 0.1405, 0.6405, 0]], "relaxed_in": "r²SCAN", "starting_structure": "a guess, made by putting other elements into another crystal's structure, and relaxing or resizing it with learned potentials"}, "values": {"log_moment_slope_with_log_volume": 3.65, "hydrostatic_bulk_modulus_GPa": 86.0}, "ground_state": {"method": "r²SCAN", "program": "dft", "energy_above_hull_meV_per_atom": 0, "magnetic_order": "antiferromagnetic", "kind_of_order_is_decided_in_this_method": false}, "notes_on_the_results": {"notes": ["With 2% less and more volume (steps of 0.02 in ln V), and the shape and atoms relaxed, in the same magnetic order, the pressure changes by +1.81 and −1.63 GPa, which is a bulk modulus of 86.0 GPa. Each 1% of volume changes a by 0.38% and c by 0.24%.", "The integral of the spin density's size, which is 0.36 μB per atom, changes by −7.37% when squeezed and by +7.22% when stretched, so d ln m/d ln V is 3.65.", "Its elastic constants didn't settle whether the structure is mechanically stable, and these results are for it with its symmetry kept.", "The remaining notes are on the crystal's structure and ground state.", "The magnetic order is undecided, since the lowest states are too close to rank with confidence. DFT often gives a metal weak moments that the real one lacks, so this one's may not be real."]}, "run_times": {"this_property": ["r²SCAN relaxation in a fixed cell, 5 runs (28 atoms, 160 k-points, spin-polarised): from 34 s (1 step) to 92 s (4 steps) on 16 vCPUs (AMD EPYC), summing to 5.5 min."]}}